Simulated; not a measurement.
{"formula": "BeAs2", "space_group": "C2/c", "property": "barrier to an atom's migration", "of": {"atom": "Be", "mechanism": "vacancy", "path": "the easiest that leads in all three directions"}, "method": {"name": "r²SCAN in a supercell, on paths from nudged elastic bands in the learned potential PET-MAD", "program": "The DFT code, with UPET 0.3.1 and ASE 3.30 for the paths", "known_error": ""}, "notes": ["The barrier is the least energy, above the lowest form of one isolated vacancy, at which the hops that were found join into one network in three directions. The energy to make the vacancy, its binding to other defects, and zero-point motion are left out.", "The supercell has 48 atoms and repeats every 9.9 Å, with the crystal's lattice held. The supercell is neutral, but its vacancy may pass charge to the crystal's bands, and a real one may be charged.", "The potential's own figures and the size corrections come from structures that the learned potential PET-MAD relaxed and DFT didn't. The potential was trained on r²SCAN.", "Each energy has its own size correction, for the strain between the defect and its periodic copies, which the potential finds in a cell of 288 atoms.", "The limiting hop is that of DFT's path, and needn't be the one that sets the potential's own barrier.", "For such a defect a potential can be much farther from DFT than for a simple ion in a salt.", "An element's sites are numbered in the order in which the structure lists them.", "The search follows a limited number of forms and hops, and can miss a lower path.", "Fixed settings of the search for hops, unless a run says otherwise: BFGS relaxes the defect's forms to 0.015 eV/Å or for 150 steps, whichever comes first. Each hop is first relaxed halfway along, in up to 5 of the roomiest ways past the atoms in between. Only hops that may bear on a barrier, and a few more, get a band, by one of those ways. Another way gets one only if its middle lies below that band's top, so a lower way can be missed. A band starts with 5 to 9 images between its ends, and has springs of 1 eV/Å² and the improved tangent. FIRE moves it to 0.3 eV/Å or for 25 steps, and then, with its top image climbing and looser limits for the others, to 0.04 eV/Å or for 80 steps. A band that passes a resting place is split there. A top image that hasn't settled is then moved on its own, by BFGS. A hop is given up if its ends relax to other places, if over 0.12 eV/Å is left on its top image, or if an atom jumps over 2.2 Å between images. In a larger cell BFGS relaxes each form and saddle to 0.01 eV/Å or for 110 steps, with a saddle kept from moving along its unstable mode, or along its band if none is found. It counts as lost there if its fastest atom's distance to one of its 4 nearest neighbours changes by over 0.3 Å. Any band still running 120 minutes into the search is stopped, and so is any relaxation at 180 minutes.", "Fixed settings of the denser bands in PET-MAD: up to 12 hops that still have no saddle, and may decide the easiest path or the barrier that was asked for, get such bands from two starts, and keep the lower. Those have 7 to 35 images between their ends, whatever number the run has set, and springs of 5 eV/Å². FIRE moves them whole for up to 250 steps, and only then do their top images climb, by BFGS. They are given up 220 minutes into the search, and in this potential the search's other two limits on time are 180 minutes longer than usual.", "Fixed settings of DFT's correction of a hop: it takes up to 10 quasi-Newton steps, which start from the potential's force constants and move no atom over 0.2 Å. They end once the next is predicted to change the energy by under 0.02 eV, or 0.06 after the last that is allowed, and that change is added. A saddle whose first forces reach 0.15 eV/Å (rms) is also tested by a step off it, if any step is left."], "caution": "Some of these results are doubtful; see the notes after them.", "structure": {"cell": {"a": 10.694, "b": 10.692, "c": 8.369, "beta": 108.61}, "sites": [["Be", "8f", 0.0826, 0.1862, 0.0755], ["Be", "8f", 0.17, 0.4389, 0.4242], ["As", "4e", 0, 0.0746, 0.25], ["As", "4e", 0, 0.5503, 0.25], ["As", "8f", 0.0798, 0.3125, 0.5705], ["As", "8f", 0.1691, 0.0627, 0.9273], ["As", "8f", 0.2381, 0.3122, 0.2504]], "relaxed_in": "r²SCAN", "starting_structure": "a guess, made by putting other elements into another crystal's structure, and relaxing or resizing it with learned potentials"}, "values": {"barrier_in_all_three_directions_eV": 2.2, "hops_calculated_in_DFT": [{"between": "Be1 and Be2", "length_Å": 3.74, "direction": "along ⟨110⟩", "saddle_above_the_lowest_form_eV": 1.41}, {"between": "Be1 and Be2", "length_Å": 3.82, "direction": "along ⟨110⟩", "saddle_above_the_lowest_form_eV": 1.92}, {"between": "Be1 and Be1", "length_Å": 3.87, "direction": "along [1 0 −2]", "saddle_above_the_lowest_form_eV": 2.16}, {"between": "Be1 and Be2", "length_Å": 4.39, "saddle_above_the_lowest_form_eV": 2.2}, {"between": "Be1 and Be2", "length_Å": 3.87, "saddle_above_the_lowest_form_eV": 2.26}, {"between": "Be2 and Be2", "length_Å": 3.87, "direction": "along [101]", "saddle_above_the_lowest_form_eV": 2.3}, {"between": "Be1 and Be1", "length_Å": 5.16, "direction": "in the ac plane", "saddle_above_the_lowest_form_eV": 2.42}, {"between": "Be2 and Be2", "length_Å": 4.38, "direction": "in the bc plane", "saddle_above_the_lowest_form_eV": 2.44}], "energy_above_the_lowest_form_eV": {"Be1": 0.0, "Be2": 0.15}, "neighbours_of_the_moving_atom": {"at_the_limiting_saddle": "4 As at 2.20 to 2.35 Å and 3 Be at 3.29 to 3.65 Å", "nearest_other_atom_there": "As at 3.30 Å", "nearest_As_there_had_they_not_moved": "2.15 to 2.29 Å", "nearest_As_when_it_is_on_its_lattice_site": "4 at 2.21 to 2.27 Å"}, "size_correction_in_the_barrier_eV": 0.03, "by_the_learned_potential_alone": {"barrier_in_all_three_directions_eV": 2.38, "energies_along_the_limiting_hop_without_size_correction_eV": [0.0, 0.46, 1.43, 2.13, 2.41, 2.15, 1.51, 0.55, 0.07], "limiting_hop_bows_by_Å": 0.4}}, "ground_state": {"method": "r²SCAN", "program": "dft", "energy_above_hull_meV_per_atom": 0, "magnetic_order": "none"}, "notes_on_the_results": {"notes": ["As the potential relaxes it, without DFT, the vacancy is lowest at Be1. It is 0.08 eV higher at Be2.", "With the vacancy at rest the supercell has an empty level that is no higher than the top of the crystal's valence band, so the vacancy itself is probably charged.", "The supercell's net moment is 0.6 μB with the vacancy at rest, and 0.3 at the saddle. Each was started from one pattern of spins, and other states of the spins or orbitals, which weren't searched, could shift the barrier.", "On the potential's vacancy and saddle, r²SCAN found forces of 0.15 eV/Å (rms). Relaxing them in r²SCAN moved atoms by up to 0.14 Å. That took 1 step for the vacancy and 1 step for the saddle.", "Of 18 candidate hops, the potential has a finished band for each. With no correction for the cell's size, it has the limiting hop's top at 2.41 eV. The lowest hops that this calculation left to the potential are one from Be1 to Be1, of 4.38 Å, with its top at 2.54 eV; another from Be1 to Be1, of 4.38 Å, at 2.56 eV; one from Be1 to Be2, of 4.39 Å, at 2.76 eV.", "The easiest path, which crosses the crystal along ⟨110⟩, or along a like direction in a separate row, takes 1.92 eV, by a calculation that rests partly on structures which only the potential relaxed.", "In the supercell the potential has 2.28 eV for the saddle that limits its own easiest path, and on the same structures, with no atom moved, a second potential, PET-OMat, has 2.08 eV.", "The remaining notes are on the crystal's structure and ground state.", "At its size, the gap in r²SCAN is typically 20 to 40% too narrow, by our tests, and can be under half the real one."]}, "run_times": {"this_property": ["The learned potential PET-MAD, relaxations and nudged elastic bands for a vacancy's hops, then single points of the smaller cell in PET-OMat (47 atoms, at least 18 paths, minima and saddles relaxed again with 287 atoms): 8.1 min on 16 vCPUs (AMD EPYC).", "The learned potential PET-MAD, finite-difference Hessian to precondition DFT's steps, 10 runs (47 atoms): 24 to 52 s each on 4 vCPUs, summing to 5.3 min.", "r²SCAN single point, 24 runs (47 atoms, 6 k-points, spin-polarised): 19 to 60 s each on 16 vCPUs (AMD EPYC), summing to 11 min.", "Together these used 5.4 vCPU-hours."]}}